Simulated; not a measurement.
{"formula": "Sc2TaNbGe2", "space_group": "P-4m2", "property": "magnetic ground state among collinear orders", "method": {"name": "r²SCAN", "program": "our DFT code", "known_error": "On metals with no moment on V to Ni or in an f shell in our tests, it told rightly whether a magnet has a net moment or is an antiferromagnet in 4 of 7, gave moments to 7 of 18 that have no magnetic order, and made weak magnets' moments several times too large. Its competing phases and elements may have used any of our builds. Put on one zero, their energies agreed within 0.13 meV per atom in nine of ten, but about one magnetic run in fifty ended in another state."}, "notes": ["The moments are spins alone, and a site's is that within a sphere whose radius is about 0.4 of its atom's shortest bond.", "The values with spin–orbit coupling rest on a further run, with no atom moved and the spins started along c. All the others leave it out.", "The polarisation is averaged over about 0.1 eV.", "r²SCAN can give a metal moments that are too large, or that the real one lacks, and can choose the wrong order."], "caution": "Some of these results are doubtful; see the notes after them.", "structure": {"cell": {"a": 3.912, "c": 7.44}, "sites": [["Sc", "2g", 0, 0.5, 0.3524], ["Ta", "1a", 0, 0, 0], ["Nb", "1b", 0.5, 0.5, 0], ["Ge", "2g", 0, 0.5, 0.7369]], "relaxed_in": "r²SCAN", "starting_structure": "a calculated one from the Open Quantum Materials Database"}, "values": {"magnetic_order": "ferromagnetic", "kind_of_order_is_decided_in_this_method": true, "net_moment_μB_per_formula_unit": 1.19, "magnetisation_T": 0.12, "site_moments_μB": {"Sc": 0.26, "Ta": 0.07, "Nb": 0.09}, "spin_polarisation_at_fermi_level_percent": 26, "with_spin_orbit": {"sizes_of_spin_moments_μB": {"Sc": 0.26}, "net_spin_moment_μB_per_formula_unit": 1.15}, "without_it_on_the_same_k_points": {"sizes_of_spin_moments_μB": {"Sc": 0.26}, "net_spin_moment_μB_per_formula_unit": 1.16}, "list_of_orders": [{"order": "parallel spins", "energy_meV_per_magnetic_atom": 0}, {"order": "spins opposed in all of the Sc–Sc pairs at 5.93 Å", "energy_meV_per_magnetic_atom": 3.9}, {"order": "no moments", "energy_meV_per_magnetic_atom": 35}]}, "ground_state": {"method": "r²SCAN", "program": "our DFT code", "energy_above_hull_meV_per_atom": 0}, "repeats": [{"of": "relaxation and ground state", "report": ["VASP relaxed Sc₂TaNbGe₂ again in r²SCAN, from our DFT code's structure but with its own starting spins, with VASP's own PAW files and energies of the elements. Our DFT code's values are in brackets.", "It has space group P-4m2, with a = 3.910 Å (3.912 Å), c = 7.445 Å (7.440 Å), and no atom shifted by more than 0.004 Å within the cell.", "Formation energy: −0.696 eV per atom (−0.695).", "Volume: 18.97 Å³ per atom (18.98).", "Gap: 0.00 eV (0.00).", "Net moment: 1.27 μB per formula unit (1.19).", "Largest site moment: 0.27 μB (0.26).", "Magnetism: undecided, since the lowest states are too close to rank with confidence. One has opposed spins and no net moment, and the results here are for another, which is ferromagnetic, with a net moment of 1.27 μB per formula unit (μ₀M = 0.130 T). The moments within atomic spheres, whose radii are about 0.4 of each atom's shortest bond and so grow with it, are Sc 0.27, Ta 0.08, Nb 0.10 μB.", "This is the lowest state found from nine collinear starts. On the structure relaxed from parallel spins, rougher runs with fewer k-points give the states these energies in meV per Sc, by the share of Sc–Sc pairs that are opposed: parallel, 0; all at 5.92 Å and none at 6.57 Å, +3.8; all at 5.92 Å and half at 6.57 Å (0.2 μB on only half of the Sc), +15.1; no moments, +36. With each relaxed and with the full k-points, the best other state lies 3.9 meV per Sc higher."], "run_times": {"this_calculation": ["VASP, r²SCAN single point, 11 runs: from 1.9 min (6 atoms, 294 k-points, light settings) to 15 min (12 atoms, 196 k-points, spin-polarised, light settings) on 4 vCPUs (AMD EPYC), summing to 68 min.", "VASP, r²SCAN single point, 5 runs (spin-polarised): from 3.5 min (12 atoms, 147 k-points, light settings) to 31 min (24 atoms, 108 k-points, light settings) on 16 vCPUs, summing to 54 min.", "The learned potential PET-OMat, finite-difference Hessian to precondition DFT's relaxation, 4 runs: from 11 s (6 atoms) to 11 s (12 atoms) on 4 vCPUs (AMD EPYC), summing to 44 s.", "VASP, r²SCAN relaxation, 4 runs (spin-polarised): from 1.9 min (6 atoms, 192 k-points, 2 steps) to 15 min (12 atoms, 196 k-points, 3 steps) on 16 vCPUs, summing to 24 min.", "VASP, r²SCAN single point with band energies (6 atoms, 392 k-points, bands at 123 k-points, spin-polarised): 4.7 min on 16 vCPUs (AMD EPYC).", "Together these used 27 vCPU-hours."]}}], "notes_on_the_results": {"notes": ["By their coarse meshes of k-points, the list's energies can be several meV off.", "This is the lowest state found from nine collinear starts. The list's distances and energies, per Sc, are from rougher runs with fewer k-points, on the structure relaxed from parallel spins. With the full k-points, and relaxed only where that promised a gain, the best other state lies 5.7 meV per Sc higher."]}}